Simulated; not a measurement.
{"property": "core-level binding energies and their shifts (XPS)", "surface": "β-Si₃N₄(10-10) with 4.5 NH₂ and 4.5 NH per nm²", "species": "Hf(NMe2)4 (tetrakis(dimethylamido)hafnium), adsorbed whole. Its Hf is bonded to 2 N of the surface.", "structure_from": "r²SCAN+rVV10 in our DFT code relaxed it, after a search with a learned potential. It's the lowest structure found in which the adsorbate stays whole, and its reactions, which may lead lower, weren't searched for. In that functional it lies at -1.19 eV from the clean slab and the free adsorbate.", "series": ["Core levels after adsorption of Hf(NMe2)4 on NHx-ended silicon nitride, changing its form and face"], "slab": "The slab was cut from the bulk crystal, with six planes of Si. Its lowest layers are held at the bulk's places, and their cut bonds are capped with H. Its top was annealed with the learned potential PET-MAD-S 1.6, and r²SCAN+rVV10 then chose among several forms. Here its cell has 36 Si, 58 N, 54 H, Hf and 8 C in all, on 1.32 nm², which makes 0.76 of the added species per nm².", "definition": "A binding energy is the energy that takes one electron out of that atom's core shell, with the other electrons relaxed and the nuclei held, as in the main line of an X-ray photoelectron spectrum (XPS). It counts from the clean face's vacuum level, with the substrate's own lines held where they are on the clean face, as spectra are aligned in practice. A measured spectrum counts from the sample's Fermi level, and so lies several eV lower, so it's the distances between the lines here, the substrate's included, that compare with one. A shift is this line less the other, so that a positive one is a higher binding energy. Its initial-state part is the change in the depth of the shell's Kohn–Sham level without a hole, and its final-state part is the rest, which is negative where the hole is better screened. Satellites, multiplets and vibrations are left out.", "method": "Plane-wave PAW DFT in VASP 6.6.1, in r²SCAN, HSE06 and PBEsol, all on that one structure, with a cutoff of 450 eV, real-space projectors, Gaussian smearing of 0.05 eV, the Γ point, and the Coulomb kernel cut off across the vacuum. The PAW files are Si_GW, N_GW, H, Hf_sv_GW and C. Each energy is the difference of two self-consistent total energies, with and without the hole (ΔSCF). The hole is spherical and has no spin, and the rest of the core is frozen. The runs have no spin. The electron leaves the slab. Our own classical correction turns the thin slab, with a hole in every cell, into a thick solid with one hole. It treats the hole as a charge in a layered dielectric (after Komsa and Pasquarello, Phys. Rev. Lett. 110, 095505, 2013), whose permittivity is the slab's own answer to a field in r²SCAN. With a hole the bands' fillings are held, with few or no empty bands, so VASP's warnings of too few bands and of their order are expected. The energy is minimised until a step gains under 3 meV, or for at most 16 steps (twice, if those still gain over 30), in PBEsol from the ground state's orbitals, and then in each other functional from the last one's. That aims at the state which grows out of the ground state, though where the hole pulls an empty level down, electrons can drift into it. Charges are Bader's, from critic2, and count the hole's own. They're only a rough guide to a shift, since a hole makes its atom's basin swell, and the border between two atoms of one element moves easily. So a species' gain of Bader electrons overstates what the hole draws from the slab, most of all where its atom is bonded to the surface. A bond here is a distance within about 0.4 Å of the sum of two covalent radii.", "scale": "The calculation gives only differences, so each functional is made to match one measured line of each element, which no shift depends on: Hf 4f7/2 at 14.2 eV from the Fermi level in hafnium (as given by the X-Ray Data Booklet), with HSE06 made to match r²SCAN on HfCl4 gas instead; N 1s at 405.52 eV in NH3 gas (as given by Jana and Herbert, 2023); C 1s at 290.84 eV in CH4 gas (as given by Wang and Chong, 2025); Si 2p3/2 at 107.1 eV in SiH4 gas (our estimate from the 107.3 eV that Ozaki et al., 2016 give for Si 2p, which we take for the doublet's centre). ", "known_errors": "Our lab check was on OH, water and small molecules on oxides, half of them on TiO₂. r²SCAN missed 14 measured shifts between two lines of one element in one sample by 0.30 eV on average, or 11% of their mean size (HSE06 by 0.31 eV and PBEsol by 0.29 eV), and by 1.1 at most, and had the right sign in 14 of the 14 of 0.2 eV or more. It missed 4 distances between lines of unlike elements by 0.34 eV on average, or 0.16% (HSE06 by 0.26 eV and PBEsol by 0.53 eV), and by 0.5 at most. That met our own marks. It had no case like this one, with such a species on this sort of substrate, so these values' errors may be larger. A transition metal's own line in a compound is less sure: r²SCAN missed 6 measured shifts of Ti, Cr, Fe and Co between gases by 0.45 eV on average, or 18% (HSE06 by 0.30 eV). The scale of Hf is set in a metallic crystal, and carries over to other materials less well. On such scales r²SCAN's binding energies of gases were off from measurements by -0.1 to +0.1 eV for Sn, -1.2 to -0.3 eV for Ti, -1.1 to -0.3 eV for Cr, +0.3 to +0.4 eV for Fe and +0.2 to +0.9 eV for Co (at most 0.3%), and no other element was tested. A distance between such a line and another element's has that error too, and shifts between like compounds should be surer. On the molecules by which we chose the PAW files, r²SCAN's shifts differed on average from those of all-electron PySCF, whose whole core relaxes, by 0.04 eV for Hf (2%; 3 molecules; 0.25 eV in the final-state part alone), 0.04 eV for N (1%; 8 molecules; 0.02 eV in the final-state part alone), 0.05 eV for C (1%; 10 molecules; 0.03 eV in the final-state part alone) and 0.18 eV for Si (7%; 6 molecules; 0.11 eV in the final-state part alone). In tests on a few insulators and semiconductors, a line moved by 0.03 eV on average and 0.16 at most with the holes twice as far apart, at the same coverage (21 holes, in PBEsol); by 0.03 eV on average and 0.10 at most with a thicker slab (9 holes, in PBEsol); by 0.01 eV on average and 0.08 at most with a finer k-mesh (15 holes, in PBEsol); by 0.03 eV on average and 0.13 at most with a cutoff of 600 eV and exact projectors (9 holes, in r²SCAN). Between our thin slabs of one compound, the distance of the substrate's own lines from each other varies by up to about 0.4 eV (0.7 in SrTiO₃). No shift of a surface species from a free molecule was checked against measurements, and such a one also has the error of the face's vacuum level. The lines are for this coverage, and include the field of the species in the other cells. In three PBEsol tests outside metals, a quarter of the coverage moved a line by 0.14 to 0.37 eV, or 14 to 27% of the species' change to the vacuum level. A line also depends on its structure: bonds 0.02 Å shorter moved one molecule's Hf 4f by 0.22 eV.", "substrate": {"about": "Its own lines are of a hole on one atom near the clean slab's middle, which is only 4 Å under its outermost atoms, moved by their initial-state shifts to the mean of that element's atoms there.", "binding_energy_eV": {"Si 2p3/2": {"r²SCAN": 105.57, "HSE06": 105.59, "PBEsol": 105.45}, "N 1s": {"r²SCAN": 401.35, "HSE06": 401.4, "PBEsol": 401.47}}, "electronic_permittivity_in_the_slab's_middle_in_r²SCAN": 3.7, "change_of_the_vacuum_level_from_the_clean_face's_in_r²SCAN_eV": 1.02}, "lines": [{"line": "Hf 4f7/2", "atom": "Hf1", "which_is": "Hf in Hf(NMe2)4, bonded to 4 N, and to 2 N of the surface", "atoms_like_it_with_itself": 1, "bond_lengths_ang": {"N": [2.08, 2.08, 2.15, 2.18], "surface N": [2.4, 2.4]}, "height_over_the_clean_face's_outermost_heavy_atom_ang": 1.8, "binding_energy_eV": {"r²SCAN": 18.66, "HSE06": 18.64, "PBEsol": 18.31}, "shifts": [{"from": "free Hf(NMe2)4's Hf bonded to 4 N", "eV": {"r²SCAN": -1.53, "HSE06": -1.55, "PBEsol": -1.61}, "initial-state_part_in_r²SCAN_eV": -0.65, "final-state_part_in_r²SCAN_eV": -0.88}], "in_r²SCAN": {"bader_charge_without_and_with_the_hole_e": [2.45, 2.44], "species'_gain_of_bader_electrons_with_the_hole": 0.17, "correction_for_the_hole's_images_already_included_eV": 2.67}}, {"line": "N 1s", "atom": "N2", "which_is": "N in Hf(NMe2)4, bonded to 2 C and Hf", "atoms_like_it_with_itself": 4, "bond_lengths_ang": {"C": [1.45, 1.45], "Hf": [2.08]}, "height_over_the_clean_face's_outermost_heavy_atom_ang": 3.0, "binding_energy_eV": {"r²SCAN": 400.87, "HSE06": 400.86, "PBEsol": 401.05}, "shifts": [{"from": "the substrate's own line", "eV": {"r²SCAN": -0.48, "HSE06": -0.54, "PBEsol": -0.42}, "initial-state_part_in_r²SCAN_eV": -0.81, "final-state_part_in_r²SCAN_eV": 0.33}, {"from": "free Hf(NMe2)4's N bonded to 2 C and Hf", "eV": {"r²SCAN": -2.09, "HSE06": -2.14, "PBEsol": -2.08}, "initial-state_part_in_r²SCAN_eV": -1.33, "final-state_part_in_r²SCAN_eV": -0.76}], "in_r²SCAN": {"bader_charge_without_and_with_the_hole_e": [-1.31, -1.2], "species'_gain_of_bader_electrons_with_the_hole": 0.11, "range_of_the_like_atoms'_initial-state_shifts_from_this_one_eV": [-0.11, 0.15], "correction_for_the_hole's_images_already_included_eV": 2.76}}, {"line": "C 1s", "atom": "C3", "which_is": "C in Hf(NMe2)4, bonded to 3 H and N", "atoms_like_it_with_itself": 8, "bond_lengths_ang": {"H": [1.09, 1.1, 1.1], "N": [1.45]}, "height_over_the_clean_face's_outermost_heavy_atom_ang": 3.9, "binding_energy_eV": {"r²SCAN": 288.98, "HSE06": 288.98, "PBEsol": 288.98}, "shifts": [{"from": "free Hf(NMe2)4's C bonded to 3 H and N (the mean of 8 such atoms, at 290.92 eV in r²SCAN, which lie from 290.85 to 290.98)", "eV": {"r²SCAN": -1.93, "HSE06": -1.96, "PBEsol": -1.91}, "initial-state_part_in_r²SCAN_eV": -1.17, "final-state_part_in_r²SCAN_eV": -0.76}], "in_r²SCAN": {"bader_charge_without_and_with_the_hole_e": [0.37, -0.76], "species'_gain_of_bader_electrons_with_the_hole": 0.09, "range_of_the_like_atoms'_initial-state_shifts_from_this_one_eV": [-0.16, 0.42], "correction_for_the_hole's_images_already_included_eV": 2.84}}, {"line": "N 1s", "atom": "N4", "which_is": "surface N bonded to 2 H and Si, and to Hf of the species", "atoms_like_it_with_itself": 2, "bond_lengths_ang": {"H": [1.02, 1.03], "Si": [1.75], "species Hf": [2.4]}, "hydrogen_bonds": ["donated to N, 1.99 Å from the H"], "height_over_the_clean_face's_outermost_heavy_atom_ang": 0.0, "binding_energy_eV": {"r²SCAN": 402.31, "HSE06": 402.37, "PBEsol": 402.28}, "shifts": [{"from": "the substrate's own line", "eV": {"r²SCAN": 0.96, "HSE06": 0.96, "PBEsol": 0.81}, "initial-state_part_in_r²SCAN_eV": 0.4, "final-state_part_in_r²SCAN_eV": 0.56}], "in_r²SCAN": {"bader_charge_without_and_with_the_hole_e": [-1.68, -1.56], "correction_for_the_hole's_images_already_included_eV": 2.47}}], "agreement_of_the_functionals": {"shifts_whose_sign_they_agree_on": 5, "shifts_whose_sign_they_disagree_on": 0, "their_mean_span": "0.09 eV, or 7% of the shifts' mean size"}, "clean_face's_top_atoms'_binding_energies_in_r²SCAN_eV": ["N bonded to 2 H and Si, 0.0 Å deep: 402.44", "N bonded to H and 2 Si, 2.2 Å deep: 401.51", "N bonded to 3 Si, 2.4 Å deep: 401.51"], "structure": {"about": "In Å, with z along the outward normal. The atoms with lines are numbered, and the rest of the species and the slab's nearest atoms follow.", "cell_ang": [[11.558, 0.0, 0.0], [-1.572, 11.451, 0.0], [0.0, 0.0, 24.0]], "atoms": ["Hf1 0.00 0.00 0.00", "N2 -1.45 0.87 1.21", "C3 0.59 -2.27 2.07", "N4 -0.69 1.45 -1.79", "C 2.58 -1.21 1.35", "N 1.15 -1.28 1.17", "H 3.08 -2.18 1.12", "H 3.02 -0.44 0.71", "H 2.86 -0.97 2.39", "H 1.01 -3.27 1.89", "H -0.49 -2.33 1.95", "H 0.80 -2.02 3.12", "C 2.07 2.58 -0.58", "N 1.37 1.67 0.28", "C 1.68 1.99 1.66", "H 3.17 2.55 -0.45", "H 1.86 2.38 -1.64", "H 1.79 3.64 -0.39", "H 1.17 1.31 2.35", "H 1.38 3.02 1.93", "H 2.76 1.92 1.87", "C -0.95 -2.96 -0.71", "N -1.32 -1.57 -0.63", "C -2.75 -1.44 -0.75", "H 0.13 -3.09 -0.62", "H -1.27 -3.45 -1.65", "H -1.42 -3.56 0.10", "H -3.05 -0.39 -0.72", "H -3.14 -1.87 -1.69", "H -3.29 -1.96 0.06", "C -2.38 0.13 2.04", "C -1.64 2.29 1.42", "H -2.25 -0.95 1.90", "H -2.23 0.35 3.10", "H -3.43 0.37 1.80", "H -2.65 2.61 1.12", "H -1.51 2.56 2.47", "H -0.91 2.86 0.84", "H -0.17 2.22 -1.35", "H -1.66 1.66 -1.54", "Si -0.58 1.60 -3.53", "H -1.96 -2.64 -3.15", "H -4.08 -0.80 -3.16", "H 2.20 0.31 -1.40", "H 3.20 2.96 -3.22", "H 0.22 -4.57 -3.14", "N 1.55 -0.39 -1.79", "H 4.11 -2.10 -1.14", "H 1.98 -1.28 -1.52", "H -2.20 3.76 -1.25", "N -2.13 -2.35 -4.10", "H -4.93 -3.85 -1.27", "N 1.06 1.27 -3.98", "H -4.29 5.65 -1.28", "N -1.64 0.43 -4.22", "N -2.85 3.23 -1.82", "N 2.86 3.38 -4.07", "N -1.13 3.18 -3.99", "N 0.06 -4.26 -4.09", "H 3.04 -3.32 -1.54", "H -3.79 3.42 -1.46", "H 1.05 4.82 -3.24"]}, "run_times": ["the ground state of a slab in VASP, in PBEsol and then r²SCAN and then HSE06, with its answer to a field (157 atoms): 1,450 s on 16 vCPUs (AMD EPYC).", "a core hole of a slab in VASP, in PBEsol and then r²SCAN and then HSE06, 4 runs (157 atoms): 575 to 836 s each on 16 vCPUs (AMD EPYC, Intel Xeon)."]}